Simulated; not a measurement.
{"formula": "AlICl6", "space_group": "P2_1", "property": "point defect", "of": {"defect": "Se on Cl's site", "site": ["Cl", "2a", 0.3053, 0.714, 0.4681]}, "method": {"name": "HSE06 supercell at one k-point, with the atoms held where r²SCAN+rVV10 left them after a search in PBEsol, and corrected for its size", "program": "VASP 6.6.1, with our DFT code for the band gap and the permittivities, and pydefect 0.10.1 for the correction", "known_error": "Only two deep acceptors' levels were checked, which were 0.06 and 0.13 eV deeper than measured; it binds localised holes less deeply than our study in r²SCAN, by up to 2 eV in the widest gaps."}, "notes": ["Only the nearest neighbours are listed, so longer bonds may be left out.", "The remaining notes are on the crystal's structure and ground state.", "The gap of a halide in r²SCAN+rVV10 is typically 25 to 35% too narrow, by our tests.", "With spin–orbit coupling a gap in r²SCAN+rVV10 is usually too narrow, so it needn't be nearer the real one than the gap without."], "caution": "Some of these results are doubtful; see the notes after them.", "structure": {"cell": {"a": 6.052, "b": 10.849, "c": 6.981, "beta": 97.88}, "sites": [["Al", "2a", 0.0867, 0, 0.0215], ["I", "2a", 0.4856, 0.3422, 0.3062], ["Cl", "2a", 0.1888, 0.1272, 0.8224], ["Cl", "2a", 0.1932, 0.8138, 0.9521], ["Cl", "2a", 0.1998, 0.04, 0.315], ["Cl", "2a", 0.2005, 0.3868, 0.4915], ["Cl", "2a", 0.2778, 0.4924, 0.0007], ["Cl", "2a", 0.3053, 0.714, 0.4681]], "relaxed_in": "r²SCAN+rVV10", "starting_structure": "a measured one from the Crystallography Open Database"}, "values": {"host_band_gap_eV": 3.42, "stable_charges": [0, -1], "further_charges_may_be_stable": true, "transition_levels": [{"charges": "0/-1", "above_valence_band_eV": 1.56, "below_conduction_band_eV": 1.86}]}, "ground_state": {"method": "r²SCAN+rVV10", "program": "our DFT code", "energy_above_hull_meV_per_atom": 9, "magnetic_order": "none"}, "notes_on_the_results": {"notes": ["Charges from +1 to −1 were calculated, in a supercell of 48 atoms whose images lie 9.8 Å apart. There, at one k-point, VASP relaxed ten defect structures with PBEsol, and then, with r²SCAN+rVV10, the best at each charge that the defect held. A relaxation stops, often at its first step in the second functional, once it is predicted to gain under 4 meV more in the first or 8 meV in the second, and that gain is counted. One that runs out of steps may have up to 50 meV left. The size correction (after Kumagai and Oba) uses a static permittivity of 4.1 to 7.1 by axis. Of three sites it is on the one that is lowest at a charge of −1, by 1.02 and 1.11 eV in PBEsol. Its other charges were started only there, and on another site its levels may differ. Of the six sites that Cl has, only three were calculated.", "VASP then ran HSE06 on three of the defect's structures and on the perfect cell, with the atoms held. Those are the states that were stable in r²SCAN or might become so, and the hybrid hasn't tested any other charge. The valence-band top is the perfect cell's highest level, moved by r²SCAN's step from its k-point to the true top, and the gap of 3.4 eV is HSE06's by our DFT code. These values leave out spin–orbit coupling, which narrows the ground state's gap by 0.12 eV.", "As the Fermi level rises through the gap, the defect's charge goes from 0 to −1. (0/−1) lies 1.56 eV above the valence-band top and 1.86 eV below the conduction-band bottom. No positive state was found to be stable in the gap (but no starting structure put a second hole into the first one's distortion).", "Counting from the valence-band top, the study from r²SCAN+rVV10's energies, in the same gap, has (0/−1) at 2.10 eV.", "At a charge of −1, it has 1 Cl at 2.15 Å and 1 I at 2.47 Å, where Cl had 1 I at 2.34 Å, and lies 0.5 Å off the site, and one Cl atom has moved 1.8 Å towards the defect's site. At a charge of 0, with one unpaired electron and 80% of the atoms' spin on one I and one Cl, it has 1 Cl at 2.14 Å and 1 I at 2.50 Å, where Cl had 1 I at 2.34 Å, and lies 0.5 Å off the site, and one Cl atom has moved 1.9 Å towards the defect's site.", "The study in r²SCAN traps a hole 2.10 eV from the valence-band top, at a charge of 0. Methods can differ by half an eV or more on such a carrier, even on one structure.", "At a charge of +1, r²SCAN+rVV10's own state would be stable. It is left out, since this method can't put a further hole's energy on the same footing as the trapped first one's, so the defect may well turn positive.", "In the study in r²SCAN, the last electron at a charge of −1 is bound hardly more deeply, if at all, than one that traps itself in the perfect crystal, which gains 1.33 eV with its self-interaction avoided. So it may belong or pass to the host, and that charge may not be stable. HSE06 often makes so wide a gap too narrow, by a few tenths of an eV or, in the widest, by over 2 eV, so levels may lie further from one edge or both than is given, and one just inside the true gap may be missed."]}, "run_times": {"this_property": ["Our DFT code, r²SCAN single point (16 atoms, 24 k-points): 13 s on 4 vCPUs (Intel Xeon).", "Our DFT code, r²SCAN single point (16 atoms, 90 k-points): 26 s on 16 vCPUs (Intel Xeon).", "Our DFT code, r²SCAN single point with band energies (16 atoms, 24 k-points, bands at 79 k-points): 21 s on 16 vCPUs (Intel Xeon).", "Our DFT code, r²SCAN single point with band energies, 2 runs (16 atoms): 25 s (48 k-points, bands at 4 k-points) and 28 s (24 k-points, bands at 15 k-points) on 4 vCPUs (Intel Xeon).", "Our DFT code, HSE06 single point with band energies (16 atoms, 24 k-points, bands at 3 k-points): 2.2 min on 16 vCPUs (Intel Xeon).", "Our DFT code, r²SCAN DFPT Γ-point phonons, permittivity and Born charges with their ground state (16 atoms, 40 k-points, 192-point k-mesh for the field's response in a reduced basis): 22 min on 16 vCPUs (Intel Xeon).", "pydefect, finite-size charge corrections, 15 runs: 2 to 3 s each on 4 vCPUs, summing to 36 s.", "Its runs, timed or not, include those on the perfect crystal, and the semilocal search for the defect's structures."]}}